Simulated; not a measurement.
{"formula": "Cr3C", "space_group": "Pnma", "property": "magnetocrystalline anisotropy and orbital moments", "method": {"name": "r²SCAN with spin–orbit coupling, in the projected form, by second variation, summed by tetrahedra, without the spins' canting", "program": "dft", "known_error": "On 20 ferromagnetic metals in our tests, given their measured structures and orders, it had the measured easy direction for 16 and the anisotropy constant within a factor of two for 10, but another order can reverse its sign. r²SCAN has no unique form for spins that can tilt. On 60 random magnets with small cells, in the DFT code but with smearing, older PAW data and coarser k-meshes, the spin–orbit part in its multicollinear form, which we trust less, differed from the projected form's by a median of 21%, and had the other sign for 6."}, "notes": ["The anisotropy is for 0 K, and includes the dipolar energy. We haven't tested the orbital moments against measurements.", "The remaining notes are on the crystal's structure and ground state.", "r²SCAN puts the magnetic metals Cr, Fe and Co too low in energy beside many of their compounds, so one that has been made can seem unstable, most of all where that element is among its competing phases.", "r²SCAN can give a metal moments that are too large, or that the real one lacks, and can choose the wrong order."], "structure": {"cell": {"a": 5.195, "b": 6.581, "c": 4.559}, "sites": [["Cr", "4c", 0.0272, 0.25, 0.1538], ["Cr", "8d", 0.1764, 0.0571, 0.6594], ["C", "4c", 0.3744, 0.25, 0.9326]], "relaxed_in": "r²SCAN", "starting_structure": "a calculated one from the Materials Project"}, "values": {"anisotropy_constant_MJ_per_m3": 0.15, "anisotropy_energy_meV_per_magnetic_atom": 0.012, "easy_axis": "c", "hard_axis": "b", "direction_is_clear_of_the_k_point_error": true, "orbital_moments_μB": {"spins along c": {"Cr1": -0.005, "Cr2": -0.002}, "spins along a": {"Cr1": -0.006, "Cr2": -0.002}}}, "ground_state": {"method": "r²SCAN", "program": "dft", "energy_above_hull_meV_per_atom": 113, "magnetic_order": "ferrimagnetic"}, "notes_on_the_results": {"notes": ["In the calculated order, spins are opposed in all of the Cr1–Cr2 pairs at 2.43 Å and in none of the Cr2–Cr2 pairs at 2.46 Å. An element's sites are numbered as they come in the structure. The real crystal's pattern can be another.", "Spin–orbit coupling is added to the collinear state by second variation. In r²SCAN the spin moments within atomic spheres are Cr1 −1.27, Cr2 0.67 μB.", "The easiest direction is c. Spins along a cost 0.0124 meV per magnetic atom more, and along b, the hardest, 0.0341. The barrier between the first two is K = 0.153 MJ/m³, to within about 0.020 from the k-points and how they are summed.", "In meV per magnetic atom, the energy along a less that along c is made of +0.0132 from spin–orbit coupling in second variation with smearing, +0.0032 from removing the smearing and −0.0040 from the dipolar fields between the atoms (without a sample's shape). Half the change in each element's spin–orbit energy is Cr +0.0132, C +0.0000. That splits what two elements cause together equally between them, and would add up to the first part if second order were exact.", "Orbital moments are means over a site's atoms, projected on orthogonalised (Löwdin) atomic orbitals, in second variation, and positive where parallel to the atom's spin.", "The dipolar part is summed over the spin density of the run without spin–orbit coupling. It leaves out each atom's field on itself, taking an atom to be all the points that lie nearest to it. With touching spheres as the atoms, it would be −0.0035 meV per magnetic atom, in place of −0.0040.", "In its projected form, r²SCAN sees the spin density only along the direction that is being tested, so a tilt of the spins away from that direction has no exchange field. Symmetry lets the spins cant when they lie along some of these directions. The projected form leaves out the energy of that canting, which can exceed the whole anisotropy, and reverse its sign.", "The finest k-mesh has 2,048 points. The directions' energies are summed on it by tetrahedra, which have no smearing but converge more slowly with the k-mesh. The density, the spin and orbital moments and the elements' shares have a Gaussian smearing of 0.1 eV. The PAW data and the cutoff, of 528 eV, are the defaults of the DFT code."]}, "run_times": {"this_property": ["r²SCAN single point (16 atoms, 256 k-points, spin-polarised): 21 s on 8 vCPUs (Intel Xeon).", "NumPy and SciPy, dipolar sum over the spin density: 4 s on 8 vCPUs (Intel Xeon).", "r²SCAN single point with force-theorem magnetic anisotropy, continued from the converged state (16 atoms, 256 k-points, 2,048-point k-mesh for the non-self-consistent bands, spin-polarised): 3.4 min on 8 vCPUs (Intel Xeon).", "Together these used 31 vCPU-minutes."]}}